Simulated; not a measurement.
{"formula": "Ba2VS3F2", "space_group": "Pnma", "property": "relaxed structure and formation energy", "method": {"name": "r²SCAN", "program": "dft", "known_error": "On compounds other than oxides and halides in our tests, it missed measured formation enthalpies by 0.06 eV per atom and volumes by 1.6% on average. Its competing phases and elements may have used one too. Put on one zero, their energies agreed within 0.13 meV per atom in nine of ten, but about one magnetic run in fifty ended in another state."}, "notes": ["A learned potential took the relaxation's first steps, and DFT finished it. No distortion of lower symmetry was looked for, except any that an order of spins or orbitals brings, so the crystal may be unstable against one.", "The hull is built from a list of measured and predicted phases of these elements, in the same method. Most of those were relaxed by a learned potential and then loosely by DFT, which in a few left the potential's cell as it was.", "In our tests the cohesive energies of 22 transition metals missed by 0.4 eV per atom on average, and a compound carries its elements' errors in proportion.", "A label such as S1 counts that element's sites, in the structure's order.", "The formation energy is relative to bcc Ba, bcc V, orthorhombic S₈ and F₂ molecules.", "Our list of phases has no other structure of this formula, so none was compared.", "r²SCAN can choose the wrong magnetic order, or give one to a crystal that really has none."], "caution": "Some of these results are doubtful; see the notes after them.", "structure": {"cell": {"a": 6.168, "b": 18.707, "c": 6.394}, "sites": [["Ba", "8d", 0.2489, 0.0784, 0.0027], ["V", "4c", 0.3369, 0.25, 0.4053], ["S", "4c", 0.2089, 0.25, 0.0739], ["S", "8d", 0.2494, 0.1446, 0.5198], ["F", "8d", -0.0002, 0.4999, 0.749]], "relaxed_in": "r²SCAN", "before_relaxation": {"source": "a guess, made by putting other elements into another crystal's structure, and relaxing or resizing it with learned potentials", "space_group": "Pnma", "cell": {"a": 6.18, "b": 18.542, "c": 6.461}, "sites": [["Ba", "8d", 0.2473, 0.0783, 0.0018], ["V", "4c", 0.3379, 0.25, 0.4085], ["S", "4c", 0.2081, 0.25, 0.0797], ["S", "8d", 0.2455, 0.1449, 0.526], ["F", "8d", 0.0002, 0.5007, 0.749]]}}, "values": {"formation_energy_eV_per_atom": -2.616, "energy_above_hull_meV_per_atom": 0, "cohesive_energy_eV_per_atom": 5.04, "band_gap_eV": 0.76, "gap_is_direct": true, "least_direct_gap_eV": 0.76, "density_g_per_cm3": 4.14, "volume_Å3_per_atom": 23.06, "magnetic_order": "ferromagnetic", "kind_of_order_is_decided_in_this_method": false, "net_moment_μB_per_formula_unit": 1.0, "dimensions_of_bonding": 3, "is_polar": false, "nearest_neighbours_Å": {"V–S": 2.17, "Ba–F": 2.65}, "neighbours": {"Ba": "4 F (2 at 2.65 and 2 at 2.67 Å) and 5 S at 3.25 to 3.53 Å [1 more S at 4.17 Å]", "V": "4 S (2 at 2.17, 1 at 2.26 and 1 at 2.30 Å) [VS₄ tetrahedron, angles 103 to 130°]", "S1": "2 V at 2.26 and 2.30 Å (107° apart) and 2 Ba at 3.25 Å", "S2": "1 V at 2.17 Å and 4 Ba (1 at 3.32, 2 at 3.33 and 1 at 3.53 Å)", "F": "4 Ba (2 at 2.65 and 2 at 2.67 Å)"}, "shortest_distances_of_other_pairs_Å": {"V–V": 3.67}, "lowest_mixture_of_other_formulas": [{"formula": "BaF2", "space_group": "Fm-3m", "share_of_atoms": 0.375, "formation_energy_eV_per_atom": -4.183, "structure_is_from": "the Materials Project"}, {"formula": "Ba3V2S7", "space_group": "P6_3", "share_of_atoms": 0.3, "formation_energy_eV_per_atom": -1.826, "structure_is_by_analogy": true}, {"formula": "Ba3V2S8", "space_group": "R-3m", "share_of_atoms": 0.217, "formation_energy_eV_per_atom": -1.705, "structure_is_from": "OQMD"}, {"formula": "V5S8", "space_group": "C2/m", "share_of_atoms": 0.108, "formation_energy_eV_per_atom": -1.2, "structure_is_from": "the Materials Project"}], "energy_above_that_mixture_meV_per_atom": 0}, "notes_on_the_results": {"notes": ["Through its 5 S and 4 F, Ba shares faces with 4 Ba, edges with 4 Ba and 2 V, and corners with 5 Ba and 2 V. Through its 4 S, V shares edges with 4 Ba, and corners with 4 Ba and 2 V (V–S–V 107°).", "The relaxed crystal is itself among the listed phases, one built by analogy with a form of Ba₂SnS₃F₂.", "The magnetic order is undecided, since the lowest states are too close to rank with confidence.", "The band gap is direct, at a point near k = (0.31, 0.08, 0.36). Both edges of the gap belong to the majority spin. Here k is in the reciprocal axes of the conventional cell.", "Without a U, the gap in r²SCAN of a compound with moments on an open d shell can be several times too narrow."]}, "run_times": {"relaxation_and_ground_state": ["The learned potential PET-OMat, first guess at the structure, which DFT may not use (32 atoms): 14 s on 4 vCPUs (Intel Xeon).", "r²SCAN single point, 2 runs (32 atoms): 19 s (18 k-points, light settings) and 34 s (12 k-points, spin-polarised) on 4 vCPUs (AMD EPYC).", "r²SCAN single point, 22 runs (spin-polarised): from 14 s (32 atoms, 24 k-points, light settings) to 58 s (32 atoms, 50 k-points) on 16 vCPUs (AMD EPYC), summing to 9.7 min.", "r²SCAN relaxation (32 atoms, 32 k-points, spin-polarised, 5 steps): 40 s on 16 vCPUs (AMD EPYC).", "r²SCAN single point with band energies, 2 runs (32 atoms, 50 k-points, spin-polarised): 51 s (bands at 44 k-points) and 2.1 min (bands at 48 k-points) on 16 vCPUs.", "Together these used 3.6 vCPU-hours."]}}